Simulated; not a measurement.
{"material": "amorphous SiO₂/largely crystalline HfO₂ with an oxide layer of 50% U and 50% Zr", "family": "dipole layers between amorphous silica and largely crystalline hafnia", "design": {"dopant": "U", "codopant": "Zr", "share": 50}, "added_cations_1e14_per_cm2": {"U": 3.63, "Zr": 3.63}, "method": "Learned potentials made this structure. NEP89 quenched the two films, and PET-MAD relaxed them, and then, with every mass set to 25 u, melted the middle of the stack at 5000 K, held it at 3200 K for 4.5 ps, cooled it to 1400 K in 9 ps and then to 100 K, and relaxed it. r²SCAN at 500 eV (PAW, Γ point, dipole correction) then relaxed it for up to 12 steps, towards 0.12 eV/Å. Atoms tagged 0 stayed where the potentials put them, and those tagged 2 moved as one body. The undoped stacks' and crystalline oxides' values were calculated beforehand in the DFT code, with the same PAW files. A threshold shift is the vacuum step of a blank, which is the same stack with a layer of HfO₂, less this stack's.", "check_against_measurements": "This method missed its check: for six elements, differences between mean shifts were 0.32 V off, where 0.25 was allowed and predicting no change gives 0.44. That supports a large change's direction, and not its size. The other quantities are unchecked. No measured shift was compared for U. No measured shift was compared for Zr.", "limits": "There is no silicon channel, gate metal or fixed charge, and the layer was put at the interface by hand. The potentials have no explicit long-range electrostatics. PET-MAD's energies favour large dipoles more than r²SCAN's do, so it probably exaggerates differences between layers. The slab's free faces can set its gap. The melt's height is fixed by an assumed volume for each oxide, which the added thickness mostly repeats.", "note": "This is one small glass. Its step scatters from glass to glass by 0.6 to 1.2 V, depending on the layer, so only the mean of many is a prediction. A state's shares are as the DFT code divides it among the atoms, and another division would give other shares.", "zero_of_the_shifts": "The blank only adds HfO₂ to HfO₂, which should shift nothing, yet its vacuum step lies 0.26 ± 0.05 V from that of the stack with no layer, for an unknown cause. So the zero of these shifts is unsure by about that much, and those from the blank were mostly more negative than the measured ones. This layer's mean shift is negative from the blank and positive from the stack with no layer, so the calculation doesn't show which way it moves a threshold.", "threshold_shift_of_all_cells_V": {"mean": -0.184, "standard_error": 0.067, "cells": 123, "mean_from_the_stack_with_no_layer": 0.084}, "r2SCAN": {"vacuum_step_hafnia_less_silica_eV": -0.221, "slab_gap_eV": 0.311, "highest_filled_state_shares": {"O": 0.95, "Si": 0.0, "Hf": 0.05, "U": 0.0, "Zr": 0.0}, "lowest_empty_state_shares": {"O": 0.11, "Si": 0.0, "Hf": 0.0, "U": 0.88, "Zr": 0.0}, "threshold_shift_V": -1.279, "largest_force_left_eV_per_angstrom": 0.644, "dopants": {"U": {"effective_coordination_number": 5.18, "oxygen_bond_angstrom": 2.067, "share_of_its_oxygens_on_Si": 0.39, "share_of_its_oxygens_on_Hf": 0.48}, "Zr": {"effective_coordination_number": 5.11, "oxygen_bond_angstrom": 2.067, "share_of_its_oxygens_on_Si": 0.5, "share_of_its_oxygens_on_Hf": 0.31}}, "Si_O_Si_bridges": 40, "oxygens_on_one_Si": 16, "O_O_bonds": 0}, "structure_from_the_learned_potentials": {"cell_angstrom": [10.5, 10.5, 30.0], "elements": "O Si O O O O Si O O O Si O O O Si O O Si O Si O Si O O O Si O Si Si O Si Si O O O O Si O O O O O Si O O O O O Si Si Si Si O O O O O O O O Si O O Si Si Si O O Si O Si O O Hf O Hf Hf Hf Hf O Hf O Hf Hf O O Hf O Hf O Hf O Hf O O Hf O O O Hf O Hf O O O O O O O O O O Hf O O O O O O O O O O O Hf Hf Hf O Hf O O Hf O O O O Hf O Hf O Hf O O O U O O O O U O O O O U O O O Zr U O O O O O O Zr O O O Zr Zr", "tags": "0101000010011010010001010111010000100011110111101101010110111110100100111122112212211212121122221111122122211221212221111222122111121211122221211111111111111111111111111111", "positions_angstrom": [[2.121, 7.28, 5.29], [6.795, 8.584, 9.954], [10.264, 1.556, 8.025], [4.03, 7.677, 20.241], [2.691, 8.242, 7.779], [8.355, 8.876, 6.844], [4.831, 10.38, 6.173], [0.05, 10.174, 6.064], [7.619, 2.376, 13.743], [6.27, 8.581, 8.412], [0.687, 0.964, 6.801], [3.884, 10.258, 12.405], [1.371, 2.218, 9.879], [10.127, 7.461, 5.661], [2.791, 9.4, 13.316], [0.096, 8.623, 8.076], [5.405, 4.219, 6.44], [4.677, 5.382, 10.207], [1.073, 3.748, 7.629], [0.381, 2.865, 8.784], [3.674, 9.359, 5.595], [9.961, 4.086, 11.106], [3.021, 3.514, 5.766], [7.026, 7.111, 10.62], [0.8, 4.905, 5.306], [2.789, 4.65, 14.99], [4.152, 5.462, 15.485], [8.185, 0.866, 13.888], [0.868, 6.426, 5.873], [2.607, 3.032, 15.061], [1.425, 3.586, 6.054], [3.498, 0.993, 8.396], [4.831, 1.484, 5.699], [4.603, 10.494, 7.766], [8.232, 9.277, 10.198], [6.742, 6.724, 6.682], [9.913, 8.779, 6.614], [4.023, 2.496, 7.998], [3.778, 0.964, 10.017], [3.433, 4.421, 10.711], [10.422, 10.1, 11.216], [9.739, 6.353, 17.625], [6.857, 8.356, 6.926], [4.059, 6.83, 10.674], [3.283, 8.833, 14.698], [9.815, 3.819, 9.512], [5.96, 4.88, 11.072], [1.055, 6.288, 7.492], [2.719, 7.736, 10.85], [5.655, 5.962, 15.85], [1.317, 7.613, 8.382], [7.224, 5.784, 11.549], [0.813, 2.128, 5.651], [9.98, 2.639, 11.85], [2.126, 0.716, 7.544], [6.296, 7.405, 15.361], [2.244, 2.68, 12.333], [6.137, 9.443, 5.93], [0.886, 4.794, 11.47], [1.48, 7.216, 9.941], [4.229, 10.118, 10.831], [7.824, 4.107, 18.648], [2.744, 5.025, 13.353], [5.452, 5.758, 7.053], [8.914, 9.544, 11.652], [3.242, 7.932, 6.261], [4.287, 6.706, 6.446], [5.703, 9.517, 10.708], [4.372, 2.923, 6.455], [5.309, 5.519, 8.659], [2.369, 4.292, 11.967], [8.659, 4.97, 11.474], [0.926, 8.302, 16.069], [5.884, 8.705, 20.567], [2.588, 3.573, 22.689], [4.338, 4.987, 23.175], [7.93, 6.27, 18.904], [9.439, 3.74, 20.469], [4.338, 10.234, 23.189], [6.092, 6.099, 22.895], [4.505, 6.065, 19.115], [9.587, 3.569, 22.693], [0.838, 4.984, 23.175], [2.197, 8.742, 20.55], [0.897, 4.392, 21.028], [2.588, 0.847, 22.893], [8.27, 0.702, 19.534], [4.337, 8.86, 24.66], [1.001, 1.008, 18.539], [7.834, 3.612, 24.648], [4.331, 0.824, 19.501], [5.696, 9.725, 18.863], [9.589, 2.318, 24.277], [2.587, 8.821, 22.705], [4.334, 3.615, 24.646], [0.839, 10.233, 23.189], [3.102, 9.157, 10.187], [2.662, 5.202, 19.15], [5.338, 2.35, 16.441], [9.936, 8.392, 17.436], [1.21, 7.98, 18.608], [7.84, 4.985, 23.178], [0.838, 6.419, 24.706], [7.619, 9.914, 20.892], [4.338, 1.176, 24.705], [6.085, 3.575, 22.691], [6.086, 8.822, 22.705], [6.34, 6.828, 19.956], [7.64, 4.698, 21.091], [0.839, 1.175, 24.707], [0.841, 3.613, 24.646], [9.233, 5.905, 14.986], [2.588, 7.566, 24.284], [5.19, 4.016, 18.872], [7.844, 6.419, 24.709], [9.588, 0.842, 22.897], [6.09, 0.847, 22.895], [4.33, 10.075, 21.06], [7.946, 8.192, 18.241], [4.426, 4.879, 21.038], [9.942, 10.136, 18.462], [9.589, 6.097, 22.891], [9.586, 8.818, 22.704], [4.338, 6.42, 24.704], [2.817, 3.655, 20.548], [7.837, 10.232, 23.191], [6.088, 2.323, 24.276], [1.188, 7.144, 21.013], [0.782, 6.094, 19.416], [10.014, 1.87, 19.647], [8.966, 8.282, 12.655], [2.589, 2.323, 24.274], [6.218, 1.742, 19.147], [2.587, 6.099, 22.89], [3.737, 7.413, 17.497], [6.569, 4.702, 15.369], [6.148, 3.313, 20.638], [7.838, 1.174, 24.71], [9.59, 7.565, 24.284], [0.838, 8.86, 24.66], [6.09, 7.568, 24.286], [2.595, 2.114, 19.21], [7.833, 8.859, 24.662], [9.39, 6.009, 20.148], [2.697, 8.896, 16.794], [10.316, 3.49, 14.687], [8.453, 3.437, 16.323], [1.066, 10.271, 20.987], [7.668, 0.607, 17.479], [6.702, 9.554, 16.675], [1.659, 0.101, 13.503], [2.313, 8.125, 12.371], [8.119, 0.236, 12.376], [2.753, 10.07, 18.799], [1.053, 1.194, 11.706], [7.138, 10.487, 14.813], [0.5, 2.336, 17.005], [9.745, 0.863, 14.363], [0.95, 1.791, 15.159], [6.583, 3.26, 17.349], [5.978, 5.929, 17.478], [7.936, 2.253, 20.813], [4.825, 9.887, 16.504], [7.201, 6.002, 13.142], [1.759, 0.231, 16.53], [4.383, 2.258, 20.947], [8.231, 7.419, 14.332], [1.619, 5.226, 15.968], [8.656, 8.718, 15.852], [0.067, 4.23, 18.662], [10.4, 4.468, 16.656], [8.3, 4.1, 14.37]]}, "structure_after_r2SCAN": {"cell_angstrom": [10.5, 10.5, 30.0], "elements": "O Si O O O O Si O O O Si O O O Si O O Si O Si O Si O O O Si O Si Si O Si Si O O O O Si O O O O O Si O O O O O Si Si Si Si O O O O O O O O Si O O Si Si Si O O Si O Si O O Hf O Hf Hf Hf Hf O Hf O Hf Hf O O Hf O Hf O Hf O Hf O O Hf O O O Hf O Hf O O O O O O O O O O Hf O O O O O O O O O O O Hf Hf Hf O Hf O O Hf O O O O Hf O Hf O Hf O O O U O O O O U O O O O U O O O Zr U O O O O O O Zr O O O Zr Zr", "tags": "0101000010011010010001010111010000100011110111101101010110111110100100111122112212211212121122221111122122211221212221111222122111121211122221211111111111111111111111111111", "positions_angstrom": [[2.121, 7.28, 5.29], [6.782, 8.842, 9.908], [10.264, 1.556, 8.025], [4.126, 8.748, 20.091], [2.691, 8.242, 7.779], [8.355, 8.876, 6.844], [4.831, 10.38, 6.173], [0.05, 10.174, 6.064], [7.74, 2.985, 13.465], [6.27, 8.581, 8.412], [0.687, 0.964, 6.801], [4.061, 10.334, 12.403], [1.204, 2.285, 10.057], [10.127, 7.461, 5.661], [2.863, 9.565, 13.195], [0.096, 8.623, 8.076], [5.405, 4.219, 6.44], [4.69, 5.452, 10.22], [1.073, 3.748, 7.629], [0.381, 2.865, 8.784], [3.674, 9.359, 5.595], [9.919, 4.457, 10.839], [3.021, 3.514, 5.766], [6.902, 7.453, 10.73], [0.8, 4.905, 5.306], [2.735, 5.448, 14.859], [4.062, 6.31, 15.267], [8.283, 1.487, 13.672], [0.868, 6.426, 5.873], [2.73, 3.858, 15.15], [1.425, 3.586, 6.054], [3.498, 0.993, 8.396], [4.831, 1.484, 5.699], [4.603, 10.494, 7.766], [8.23, 9.56, 10.049], [6.742, 6.724, 6.682], [9.913, 8.779, 6.614], [4.023, 2.496, 7.998], [3.719, 1.1, 10.005], [3.454, 4.487, 10.781], [10.409, 10.393, 11.071], [9.818, 7.395, 17.563], [6.857, 8.356, 6.926], [4.07, 6.902, 10.629], [3.261, 9.208, 14.676], [9.787, 3.922, 9.326], [6.0, 5.103, 11.122], [1.055, 6.288, 7.492], [2.775, 7.851, 10.821], [5.586, 6.673, 15.667], [1.317, 7.613, 8.382], [7.257, 6.07, 11.482], [0.813, 2.128, 5.651], [9.758, 3.088, 11.734], [2.126, 0.716, 7.544], [6.262, 7.988, 14.974], [1.948, 3.037, 12.601], [6.137, 9.443, 5.93], [0.88, 5.027, 11.262], [1.503, 7.334, 9.957], [4.246, 10.301, 10.809], [7.933, 5.151, 18.411], [2.637, 5.502, 13.196], [5.452, 5.758, 7.053], [8.905, 9.877, 11.482], [3.242, 7.932, 6.261], [4.287, 6.706, 6.446], [5.776, 9.897, 10.593], [4.372, 2.923, 6.455], [5.309, 5.519, 8.659], [2.283, 4.533, 11.951], [8.715, 5.49, 11.018], [0.92, 9.364, 15.848], [5.955, 9.798, 20.42], [2.664, 4.741, 22.528], [4.415, 6.155, 23.014], [8.028, 7.19, 18.856], [9.546, 4.792, 20.357], [4.414, 11.402, 23.027], [6.169, 7.267, 22.734], [4.59, 7.096, 18.986], [9.663, 4.737, 22.532], [0.914, 6.152, 23.014], [2.388, 9.83, 20.419], [0.994, 5.522, 20.875], [2.664, 2.015, 22.731], [8.367, 1.776, 19.412], [4.413, 10.028, 24.499], [1.082, 1.874, 18.676], [7.91, 4.779, 24.487], [4.41, 1.962, 19.261], [5.716, 10.758, 18.621], [9.665, 3.486, 24.116], [2.664, 9.989, 22.544], [4.411, 4.783, 24.485], [0.915, 11.4, 23.027], [3.218, 9.242, 10.156], [2.744, 6.255, 18.979], [5.076, 2.984, 16.927], [9.951, 9.386, 17.239], [1.318, 9.036, 18.335], [7.916, 6.153, 23.017], [0.914, 7.587, 24.545], [7.685, 10.986, 20.714], [4.415, 2.344, 24.544], [6.161, 4.742, 22.53], [6.162, 9.99, 22.544], [6.414, 7.949, 19.743], [7.691, 5.838, 20.833], [0.915, 2.342, 24.546], [0.917, 4.781, 24.485], [9.057, 6.471, 15.173], [2.665, 8.734, 24.123], [5.29, 5.008, 18.791], [7.92, 7.586, 24.548], [9.664, 2.01, 22.736], [6.166, 2.015, 22.734], [4.432, 11.194, 20.86], [7.923, 9.201, 17.991], [4.491, 5.978, 20.876], [9.954, 11.135, 18.316], [9.666, 7.265, 22.73], [9.662, 9.986, 22.543], [4.414, 7.588, 24.543], [2.891, 4.731, 20.399], [7.913, 11.4, 23.029], [6.165, 3.49, 24.115], [1.299, 8.288, 20.793], [0.873, 7.159, 19.248], [10.102, 2.919, 19.588], [8.895, 8.669, 12.526], [2.665, 3.491, 24.113], [6.41, 2.73, 19.139], [2.663, 7.267, 22.729], [3.809, 8.388, 17.375], [6.389, 5.258, 15.335], [6.262, 4.344, 20.561], [7.915, 2.341, 24.549], [9.666, 8.733, 24.123], [0.915, 10.028, 24.499], [6.166, 8.736, 24.125], [2.653, 3.169, 19.07], [7.91, 10.027, 24.501], [9.511, 7.103, 20.058], [2.699, 9.798, 16.672], [10.256, 4.202, 14.604], [8.352, 3.973, 16.262], [1.213, 11.456, 20.605], [7.693, 1.527, 17.374], [6.703, 10.45, 16.668], [1.704, 0.244, 13.08], [2.406, 8.239, 12.352], [8.272, 0.682, 12.228], [2.919, 11.076, 18.638], [0.594, 1.567, 11.983], [7.312, 11.291, 14.766], [0.512, 3.289, 16.979], [9.962, 1.516, 13.955], [1.082, 2.738, 15.221], [6.533, 4.095, 17.294], [5.913, 6.834, 17.269], [8.052, 3.341, 20.761], [4.914, 10.676, 16.135], [7.454, 6.223, 13.088], [1.845, 1.157, 16.398], [4.457, 3.338, 20.777], [8.196, 8.0, 14.299], [1.507, 6.042, 15.753], [8.708, 9.384, 15.608], [0.136, 5.268, 18.563], [10.326, 5.331, 16.592], [8.242, 4.674, 14.34]]}, "run_times": ["melt and quench of 2 cells with the learned potential PET-MAD, 64 runs (172 atoms): 4,223 to 6,069 s each on 4 vCPUs (AMD EPYC).", "r²SCAN relaxation, 127 runs (172 atoms): 439 to 5,403 s each on 16 vCPUs (AMD EPYC, Intel Xeon).", "HSE06 single point, 4 runs (172 atoms): 706 to 1,193 s each on 16 vCPUs (AMD EPYC, Intel Xeon)."]}